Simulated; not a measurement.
{"formula": "CuAs3O8", "space_group": "C2/m", "property": "refractive index and optical absorption", "method": {"name": "r²SCAN by independent particles, moved to HSE06's gap, without excitons, local fields, phonons or spin–orbit coupling", "program": "dft", "known_error": "In our tests on 54 crystals with direct gaps over 1.2 eV, it missed the refractive index measured below the gap by 3% on average, while Abbe numbers were about a quarter too high, and absorption near the edge was often only half the measured."}, "notes": ["The onsets share the error of HSE06's gap. In our tests on 80 compounds of Cu or Ag, HSE06 missed the measured gap by 0.35 eV on average, and was usually too narrow.", "Coordinates of k are in the reciprocal axes of the conventional cell.", "The remaining notes are on the crystal's structure and ground state.", "r²SCAN binds monovalent Cu in oxides too weakly against divalent Cu and the metal, by about 0.1 eV for each Cu atom in our test against measurement. So it makes Cu₂O unstable against CuO and Cu, though the real one is stable.", "r²SCAN puts Cu's and Ag's filled d levels too high, so such a compound's gap is typically 0.8 to 1.5 eV too narrow, and can close."], "caution": "Some of these results are doubtful; see the notes after them.", "structure": {"cell": {"a": 8.058, "b": 5.256, "c": 7.549, "beta": 98.7}, "sites": [["Cu", "2a", 0, 0, 0], ["As", "2c", 0, 0, 0.5], ["As", "4i", 0.3257, 0, 0.2958], ["O", "4i", 0.2212, 0, 0.4775], ["O", "4i", 0.2253, 0, 0.0906], ["O", "8j", 0.0401, 0.2421, 0.6785]], "relaxed_in": "r²SCAN", "starting_structure": "a calculated one from the Open Quantum Materials Database"}, "values": {"refractive_index_at_long_wavelengths": 2.27, "electronic_permittivity": 5.15, "refractive_index_at_589_nm": 1.93, "refractive_index_at_589_nm_by_polarisation": {"at 34° from c": 1.24, "along b": 1.83, "at 42° from a": 2.52}, "birefringence_at_long_wavelengths": 0.397, "birefringence_at_589_nm": 1.286, "abbe_number": null, "onset_of_direct_absorption_at_1_per_μm_eV": 1.12, "onset_above_band_gap_eV": 0.15, "onset_of_direct_absorption_at_10_per_μm_eV": 1.19, "direct_absorption_at_589_nm_per_μm": 15, "efficiency_of_an_ideal_solar_cell_0.5_μm_thick_by_direct_absorption_percent": 27.4}, "ground_state": {"method": "r²SCAN", "program": "dft", "energy_above_hull_meV_per_atom": 100, "magnetic_order": "none"}, "notes_on_the_results": {"notes": ["Every transition is moved up by 0.88 eV, which makes the least direct gap 1.12 eV, as in HSE06. The band gap in HSE06 is 0.97 eV, and without phonons nothing is absorbed between the two.", "The transition across r²SCAN's least direct gap, at a point near k = (0.18, 0, −0.24), is weak: its Kane energy 2|p|²/m is 0.28 eV, as a mean over polarisations. No transition at that point up to 3.0 eV higher has a mean Kane energy of 1 eV. But absorption is strong just above that gap, so the transition across the least direct gap doesn't describe the edge.", "Some polarisation reaches 1 per μm at 1.12 eV, and at 1.25 eV all of them do, a spread of 0.13 eV. The first polarisation lies at 36° from c and the last at 47° from a, 88° apart.", "Up to 8 eV, the mean ε₂, smoothed by 0.1 eV, has peaks of 5.0 at 1.3 eV and 0.99 at 4.4 eV.", "Light of 589 nm lies above the direct gap, so the index there is the real part of a complex one, which we haven't tested and which can change fast with the wavelength. The mean index doesn't rise from 656 nm to 486, where it is 1.89 and 1.58, so it has no Abbe number.", "Sunlight (AM1.5G) offers 49.6 mA/cm² above the band gap of 0.97 eV, of which a film 500 nm thick on a mirror, with no reflection at its front, absorbs 43.5 by direct transitions. With only the radiative loss of a perfect absorber with that gap, a film's efficiency would be 27.4%. That is as uncertain as the absorption near the edge.", "The shift exceeds the gap that it corrects, so the strength of the absorption near the edge is uncertain.", "The remaining notes are on the crystal's structure and ground state.", "The crystal's relaxation moved far from the starting structure."]}, "run_times": {"this_property": ["HSE06 single point with band energies (12 atoms, 108 k-points, bands at 7 k-points): 21 s on 16 vCPUs (AMD EPYC).", "HSE06 single point (12 atoms, 108 k-points): 20 s on 16 vCPUs (AMD EPYC).", "r²SCAN single point with independent-particle optics (12 atoms, 240 k-points, 120-point k-mesh for the optics, 92 bands, k·p interpolation between the k-points): 54 s on 4 vCPUs (Intel Xeon).", "r²SCAN single point with independent-particle optics (12 atoms, 240 k-points, 1 k-point for the optics, 15 empty bands): 28 s on 4 vCPUs (Intel Xeon).", "Together these used 16 vCPU-minutes."]}}